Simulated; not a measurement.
{"formula": "PtIn6Ge2O9", "space_group": "Fm-3m", "property": "point defect", "of": {"defect": "Eu on In's site"}, "method": {"name": "r²SCAN supercell at one k-point, searched from several starting structures in PBEsol, relaxed in VASP, given its energies by single points in our DFT code, corrected for its size, and set against HSE06's band edges", "program": "VASP 6.6.1 for the supercells' structures, with our DFT code for their energies, our DFT code for the band edges and the permittivity, and pydefect 0.10.1 for the correction", "known_error": "Levels of a 4f shell weren't checked against measurement, but in r²SCAN Eu's lay 1.1 and 2.9 eV nearer the valence band, in two crystals, than an empirical model of spectra puts them; formation energies were 0.5 eV off for Schottky and Frenkel pairs, nearly all in halides, and a like calculation of neutral oxygen vacancies was 0.8 eV off. All those tests but the oxygen vacancies' had VASP's energies for the supercells, and not our DFT code's. The cells weren't relaxed again in our DFT code, which would usually change the energies only slightly. A capture's relaxation and emission peak are more sensitive to that."}, "notes": ["Where Eu has a partly filled d or f shell, its levels are less sure, since r²SCAN misplaces such a shell. Spin–orbit coupling is left out, though it is strong in the f shell of Eu.", "O₂ is taken as no richer than at 1000 K and 1 bar, and all else is at 0 K.", "The remaining notes are on the crystal's structure and ground state.", "The gap of an oxide of Zn, Cd, In or tetravalent Sn in r²SCAN is often half the real one."], "values": {"host_band_gap_eV": 2.55, "stable_charges": [2, 1, 0, -1], "transition_levels": [{"charges": "+2/+1", "above_valence_band_eV": 0.31, "below_conduction_band_eV": 2.23}, {"charges": "+1/0", "above_valence_band_eV": 1.62, "below_conduction_band_eV": 0.93}, {"charges": "0/-1", "above_valence_band_eV": 1.74, "below_conduction_band_eV": 0.8}], "formation_energy_with_fermi_level_at_valence_band_top_eV": {"+2": 0.01, "+1": 0.32, "0": 1.94, "-1": 3.68}, "formation_energy_with_fermi_level_in_mid_gap_eV": 1.6, "growth_for_these_energies": {"favours_the_defect": "most", "chemical_potentials_from_elements_at_0_K_eV": {"Eu": -4.04, "In": -0.4}, "in_equilibrium_with": ["elemental Ge", "solid Pt₂Ge₃ from the Materials Project", "solid PtIn₂ from the Materials Project", "solid Eu₃GeO₆ (structure by analogy)"]}, "unpaired_electrons": {"+2": 6, "+1": 7, "0": 8, "-1": 7}, "capture_of_a_carrier": {"charge_before": 0, "captures": "hole", "zero_phonon_line_eV": 1.62, "relaxation_energy_eV": 0.41, "mean_phonon_energy_meV": 53, "huang_rhys_factor": null, "classical_barrier_to_nonradiative_capture_eV": null, "emission_peak_if_radiative_eV": 1.2, "emission_width_at_300_K_eV": 0.4}}, "structure": {"cell": {"a": 10.1}, "sites": [["Pt", "4a", 0, 0, 0], ["In", "24e", 0.2615, 0, 0], ["Ge", "8c", 0.25, 0.25, 0.25], ["O", "4b", 0.5, 0.5, 0.5], ["O", "32f", 0.3504, 0.3504, 0.3504]], "relaxed_in": "r²SCAN", "starting_structure": "a measured one from the Crystallography Open Database"}, "ground_state": {"method": "r²SCAN", "program": "our DFT code", "energy_above_hull_meV_per_atom": 0, "magnetic_order": "none"}, "notes_on_the_results": {"notes": ["Charges from +4 to −2 were calculated, in a supercell of 72 atoms whose images lie 10.1 Å apart. There, at one mean-value k-point, away from Γ, VASP relaxed 24 defect structures with PBEsol, and then, with r²SCAN, the best at each charge that the defect held. A relaxation stops, often at its first step in the second functional, once it is predicted to gain under 4 meV more in the first or 8 meV in the second, and that gain is counted. One that runs out of steps may have up to 50 meV left. The size correction (after Kumagai and Oba) uses a static permittivity of 18.4.", "Aligned by the mean electrostatic potential, HSE06's valence-band top lies 0.32 eV below r²SCAN's, and its conduction-band bottom 0.22 eV above r²SCAN's, whose gap is 2.01 eV with the supercell's settings. These values leave out spin–orbit coupling, which narrows the ground state's gap by 0.09 eV. Unless it is said below, a deep level stays put while those edges move, so its depth changes by that edge's shift.", "The formation energies and levels are from single points in our DFT code with r²SCAN, at the same k-point, on the structures that VASP relaxed: the perfect cell's and the defect's at charges of +2, +1, 0 and −1. The elements' energies are our DFT code's too, as the chemical potentials are. The structures, the spins, the orbitals that decide which states count and the relaxation that follows a capture are VASP's. So are r²SCAN's own gap and band edges above, and the energy by which the perfect crystal traps a carrier, which therefore compares only roughly with the energies here.", "At a charge of +2, with six unpaired electrons and 95% of the atoms' spin on one Eu, it has 5 O at 2.35 Å and 1 Pt at 2.79 Å, where In had 5 O at 2.32 to 2.41 Å and 1 Pt at 2.64 Å. At a charge of +1, with seven unpaired electrons and 95% of the atoms' spin on one Eu, it has 5 O at 2.34 to 2.38 Å and 1 Pt at 2.80 Å, where In had 5 O at 2.32 to 2.41 Å and 1 Pt at 2.64 Å. At a charge of 0, with eight unpaired electrons and 90% of the atoms' spin on one Eu, it has 5 O at 2.41 to 2.48 Å and 1 Pt at 2.80 Å, where In had 5 O at 2.32 to 2.41 Å and 1 Pt at 2.64 Å. At a charge of −1, with seven unpaired electrons and 97% of the atoms' spin on one Eu, it has 5 O at 2.40 to 2.47 Å and 1 Pt at 2.86 Å, where In had 5 O at 2.32 to 2.41 Å and 1 Pt at 2.64 Å.", "At a charge of 0 the defect can capture a hole from the valence-band top, which frees 1.62 eV. The atoms then move, by 1.6 amu^½ Å in mass-weighted distance, and give 0.41 eV to phonons, so the emission peaks at 1.20 eV. Of that relaxation, 0.20 eV is the correction for the cell's size, mostly for the ions' polarisation beyond it. The motion and its forces are only those within the cell. By the forces that set off that motion, the phonons' mean energy is 53 meV. That makes the band 0.35 eV wide at half its height in the cold, and 0.40 eV at 300 K. The classical barrier to capture and the Huang–Rhys factor are too sensitive to the small forces that were left on the initial structure to be given. Any error in HSE06's gap passes into these energies. Stiff modes rule the phonons' mean energy, so a Huang–Rhys factor made from it would be a lower bound. This isn't the light of a transition within Eu's own d or f shells, which wasn't calculated. The hole is taken from its band's edge, though by this method it first traps itself in this crystal, by perhaps 0.28 eV, which would lower the zero-phonon line by as much. In our tests in GaN, this method's emission peaks were 0.15 to 0.9 eV too low.", "The level (+2/+1) lies inside r²SCAN's own valence band, and would leave the gap if it moved with that edge to HSE06's. By this method, the last hole at a charge of +2 is bound hardly more deeply, if at all, than one that traps itself in the perfect crystal, which gains perhaps 0.28 eV with its self-interaction avoided. So it may belong or pass to the host, and that charge may not be stable. The charge 0 is stable by only 0.06 eV, which is within this method's error, so it may not be stable at all. Each charge's spin was set by Hund's rule. Only the nearest neighbours are listed, so longer bonds may be left out. In such a compound of Pt, HSE06's gap may be too wide as well as too narrow, and the levels' depths err with it. The edges' error also passes into the formation energies of charged states, and of those with a shallow or localised carrier."]}, "run_times": {"this_property": ["Our DFT code, r²SCAN single point (18 atoms, 4×4×4 k-mesh): 7 s on 4 vCPUs (AMD EPYC 9R45).", "Our DFT code, HSE06 single point with band energies (18 atoms, 4×4×4 k-mesh, bands at 1 k-point): 59 s on 16 vCPUs (AMD EPYC).", "Our DFT code, r²SCAN single point with band energies (18 atoms, 4×4×4 k-mesh, bands at 4 k-points): 13 s on 4 vCPUs (Intel Xeon Platinum 8259CL).", "Our DFT code, r²SCAN DFPT Γ-point phonons, permittivity and Born charges with their ground state (18 atoms, 4×4×4 k-mesh, further k-points of its own for the field's response): 40 s on 16 vCPUs (AMD EPYC).", "pydefect, finite-size charge corrections, 24 runs: 2 to 3 s each on 4 vCPUs, summing to 50 s.", "Our DFT code, r²SCAN single point, 5 runs (72 atoms, 1 k-point): from 27 s to 99 s (spin-polarised, charged cell) on 4 vCPUs (Intel Xeon), summing to 5.5 min.", "Its runs, timed or not, include those on the perfect crystal, and any on an element, but not those behind its hull of competing phases."]}}